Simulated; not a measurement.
{"formula": "RbCuVCl6", "space_group": "C2", "property": "Bader charges", "method": {"name": "r²SCAN+U+rVV10 (U = 1 eV on V), with Bader's analysis of the density", "program": "our DFT code", "known_error": "In our tests on over 100 crystals, our DFT code's and VASP's mean charges of an element differed by 0.01 e in the median, and by about 0.3 e at most, in perchlorates, where our DFT code's match a calculation with all the electrons."}, "notes": ["A Bader charge is not an oxidation state: in a salt it's usually smaller, and in an alloy it also counts how the atoms share the space.", "Our own script averages the atoms' charges, and gives any maximum of the density on a bond between two like atoms of a non-metal or metalloid to those atoms.", "The remaining notes are on the crystal's structure and ground state.", "r²SCAN binds monovalent Cu in halides too weakly against divalent Cu and the metal, by 0.3 to 0.5 eV for each Cu atom in our tests against measurement. So it makes the real CuCl, CuBr and CuI unstable, and halides with less Cu too stable.", "r²SCAN+U+rVV10 can choose the wrong magnetic order, or give one to a crystal that really has none.", "With a U, an order of the d orbitals can distort a crystal far more than it really does."], "caution": "The crystal's structure or ground state is in some doubt; see the notes after the results.", "values": {"mean_charges_e": {"Rb": 0.89, "Cu": 1.02, "V": 1.78, "Cl": -0.62}, "mean_basin_volumes_Å3": {"Rb": 28.5, "Cu": 10.8, "V": 9.4, "Cl": 30.1}}, "structure": {"cell": {"a": 6.554, "b": 10.41, "c": 7.192, "beta": 94.4}, "sites": [["Rb", "2a", 0, 0, 0], ["Cu", "2b", 0, 0.6966, 0.5], ["V", "2b", 0, 0.3517, 0.5], ["Cl", "4c", 0.1237, 0.5338, 0.6917], ["Cl", "4c", 0.1645, 0.2177, 0.717], ["Cl", "4c", 0.1909, 0.8479, 0.667]], "relaxed_in": "r²SCAN+U+rVV10 (U = 1 eV on V)", "starting_structure": "a calculated one from the Alexandria database"}, "ground_state": {"method": "r²SCAN+U+rVV10", "program": "our DFT code", "energy_above_hull_meV_per_atom": 39, "magnetic_order": "ferrimagnetic", "kind_of_order_is_decided_in_this_method": false}, "notes_on_the_results": {"notes": ["The basins leave out 6% of the cell, where the density is under 0.001 electrons per bohr³.", "The remaining notes are on the crystal's structure and ground state.", "The crystal's relaxation began in space group P312 with 9 atoms in the primitive cell, and didn't keep that symmetry.", "The magnetic order is undecided, since the lowest states are too close to rank with confidence.", "The gap depends on the order: in r²SCAN+U+rVV10 and on the same k-points, another state, with opposed spins and no net moment, has a gap that is 0.06 eV wider.", "The crystal has moments on Cu, which has no U, and in our tests on such compounds the gap in r²SCAN+U+rVV10 was typically a third of HSE06's."]}, "run_times": {"this_property": ["Our DFT code, r²SCAN+U+rVV10 single point with Bader charges (9 atoms, 196 k-points, spin-polarised): 91 s on 16 vCPUs (Intel Xeon)."]}}